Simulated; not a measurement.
{"formula": "MgCd2S3", "space_group": "Cmc2_1", "property": "surface energy and band edges", "of": {"face": "(1 1 0)", "terminations": ["Cd2S2, with MgCdS2 at 2.08 Å beneath it as cut", "MgCdS2, with MgCdS2 at 2.02 Å beneath it as cut"]}, "method": {"name": "r²SCAN on a slab, with HSE06 for the band edges that are marked so", "program": "dft", "known_error": "In our tests on ten faces, ionisation energies were on average 0.4 eV off in HSE06 and 0.8 in r²SCAN, and up to 1.1 and 1.7 too low (MgO), and seven faces' affinities 0.3 and 0.4 eV off on average, and up to 0.9 and 1.2; the surface energy is untested."}, "notes": ["The cut breaks 6.3 Cd–S (2.54 to 2.55 Å) and 2.1 Mg–S (2.44 Å) bonds per nm², for the two new faces together.", "The slab's two sides differ, so its energy and stress are their means, and any pair of numbers is in the order of the terminations.", "The slab is bare and stoichiometric. A learned potential (PET-OMat) chose its cut and starting positions, from which r²SCAN relaxed it, with its middle held. A reconstruction may have been missed.", "The remaining notes are on the crystal's structure and ground state.", "The gap in r²SCAN is typically 20 to 30% too narrow, by our tests."], "structure": {"cell": {"a": 12.341, "b": 7.125, "c": 6.669}, "sites": [["Mg", "4a", 0, 0.1645, 0], ["Cd", "8b", 0.1652, 0.3313, 0.4989], ["S", "4a", 0, 0.1559, 0.3675], ["S", "8b", 0.1617, 0.3289, 0.8817]], "relaxed_in": "r²SCAN", "starting_structure": "a calculated one from the Alexandria database", "slab": {"atoms": 36, "thickness_A": 18.5, "surface_cell": {"a": 6.67, "b": 7.12, "gamma": 90.0}}}, "values": {"mean_surface_energy_J_per_m2": 0.49, "ionisation_energy_eV": [6.61, 6.51], "electron_affinity_eV": [4.2, 4.1], "ionisation_energy_hse06_eV": [6.98, 6.89], "electron_affinity_hse06_eV": [4.04, 3.95], "mean_tensile_surface_stress_averaged_over_directions_N_per_m": 0.1, "outer_atoms_move_out_from_slab_middle_A": [{"S": 0.12, "Cd": -0.44}, {"S": 0.11, "Mg": -0.41, "Cd": -0.44}]}, "ground_state": {"method": "r²SCAN", "program": "dft", "energy_above_hull_meV_per_atom": 8, "magnetic_order": "none"}, "notes_on_the_results": {"notes": ["Another cut of this face gives 0.53 J/m²."]}, "run_times": {"this_property": ["The learned potential PET-OMat, first guess at the structure, which DFT may not use (12 atoms): 12 s on 4 vCPUs (Intel Xeon).", "The learned potential PET-OMat, screening and relaxations of candidate slabs, 3 runs (at most 128 atoms): from 28 s (1 face) to 7.8 min (12 faces) on 16 vCPUs (AMD EPYC), summing to 9.1 min.", "r²SCAN relaxation in a fixed cell (24 atoms, 9 k-points, cell with vacuum, 4 steps): 1.8 min on 4 vCPUs (AMD EPYC 7R43).", "r²SCAN relaxation in a fixed cell, 6 runs (cell with vacuum): from 17 s (24 atoms, 9 k-points, 4 steps) to 49 s (60 atoms, 6 k-points, 6 steps) on 16 vCPUs, summing to 2.8 min.", "r²SCAN relaxation in a fixed cell (36 atoms, 6 k-points, cell with vacuum, 4 steps): 4 s on one H100 GPU.", "r²SCAN single point, 12 runs: from 9 s (24 atoms, 4 k-points, cell with vacuum) to 80 s (36 atoms, 6 k-points, cell with vacuum) on 4 vCPUs, summing to 4.5 min.", "r²SCAN single point, 4 runs (cell with vacuum): from 13 s to 31 s (both of those: 36 atoms, 9 k-points) on 16 vCPUs, summing to 87 s.", "r²SCAN single point with band energies, 4 runs (cell with vacuum): from 28 s (36 atoms, 9 k-points, bands at 16 k-points) to 2.4 min (60 atoms, 6 k-points, bands at 14 k-points) on 16 vCPUs, summing to 5.2 min.", "r²SCAN single point with band energies, 2 runs (12 atoms, bands at 1 k-point): 13 s (3×3×3 k-mesh) and 19 s (36 k-points) on 4 vCPUs (Intel Xeon).", "HSE06 single point (12 atoms, 36 k-points): 14 s on 16 vCPUs (AMD EPYC).", "HSE06 single point, 4 runs (cell with vacuum): from 20 s to 51 s (both of those: 24 atoms, 4 k-points) on 16 vCPUs, summing to 2.4 min.", "Together these used 6.1 vCPU-hours and 4 s of an H100.", "These runs were for 4 cuts of its faces together."]}}